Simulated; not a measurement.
{"material": "amorphous SiO₂/largely crystalline HfO₂ with an oxide layer of 75% La and 25% Zr", "family": "dipole layers between amorphous silica and largely crystalline hafnia", "design": {"dopant": "La", "codopant": "Zr", "share": 25}, "added_cations_1e14_per_cm2": {"La": 5.44, "Zr": 1.81}, "method": "Learned potentials made this structure. NEP89 quenched the two films, and PET-MAD relaxed them, and then, with every mass set to 25 u, melted the middle of the stack at 5000 K, held it at 3200 K for 4.5 ps, cooled it to 1400 K in 9 ps and then to 100 K, and relaxed it. r²SCAN at 500 eV (PAW, Γ point, dipole correction) then relaxed it for up to 12 steps, towards 0.12 eV/Å. Atoms tagged 0 stayed where the potentials put them, and those tagged 2 moved as one body. The undoped stacks' and crystalline oxides' values were calculated beforehand in the DFT code, with the same PAW files. A threshold shift is the vacuum step of a blank, which is the same stack with a layer of HfO₂, less this stack's.", "check_against_measurements": "This method missed its check: for six elements, differences between mean shifts were 0.32 V off, where 0.25 was allowed and predicting no change gives 0.44. That supports a large change's direction, and not its size. The other quantities are unchecked. No measured shift was compared for Zr.", "limits": "There is no silicon channel, gate metal or fixed charge, and the layer was put at the interface by hand. The potentials have no explicit long-range electrostatics. PET-MAD's energies favour large dipoles more than r²SCAN's do, so it probably exaggerates differences between layers. The slab's free faces can set its gap. The melt's height is fixed by an assumed volume for each oxide, which the added thickness mostly repeats.", "note": "This is one small glass. Its step scatters from glass to glass by 0.6 to 1.2 V, depending on the layer, so only the mean of many is a prediction. A state's shares are as the DFT code divides it among the atoms, and another division would give other shares.", "zero_of_the_shifts": "The blank only adds HfO₂ to HfO₂, which should shift nothing, yet its vacuum step lies 0.26 ± 0.05 V from that of the stack with no layer, for an unknown cause. So the zero of these shifts is unsure by about that much, and those from the blank were mostly more negative than the measured ones.", "threshold_shift_of_all_cells_V": {"mean": -0.582, "standard_error": 0.071, "cells": 128, "mean_from_the_stack_with_no_layer": -0.317}, "r2SCAN": {"vacuum_step_hafnia_less_silica_eV": -2.566, "slab_gap_eV": 3.144, "highest_filled_state_shares": {"Si": 0.04, "O": 0.94, "Hf": 0.0, "Zr": 0.0, "La": 0.02}, "lowest_empty_state_shares": {"Si": 0.0, "O": 0.43, "Hf": 0.56, "Zr": 0.0, "La": 0.0}, "threshold_shift_V": 0.484, "largest_force_left_eV_per_angstrom": 0.115, "dopants": {"La": {"effective_coordination_number": 5.66, "oxygen_bond_angstrom": 2.462, "share_of_its_oxygens_on_Si": 0.41, "share_of_its_oxygens_on_Hf": 0.67}, "Zr": {"effective_coordination_number": 5.02, "oxygen_bond_angstrom": 2.057, "share_of_its_oxygens_on_Si": 0.55, "share_of_its_oxygens_on_Hf": 0.45}}, "Si_O_Si_bridges": 40, "oxygens_on_one_Si": 16, "O_O_bonds": 0}, "structure_from_the_learned_potentials": {"cell_angstrom": [10.5, 10.5, 29.0], "elements": "Si Si Si O O Si O Si O O O O O Si O Si O Si O O O Si O O Si O O O O O Si Si Si O Si Si O Si O O O O Si O Si O O O O O Si Si O O O Si Si O O O Si O O Si O O O O O O O O Hf O O O Hf O O O O O O O O O O O Hf Hf O O O O Hf O Hf Hf Hf Hf Hf O O O O Hf O Hf O Hf Hf O O O O Hf O O Hf O Hf Hf Hf O O Hf Hf O Hf Hf O O O O Hf O O O O O O O O O Zr Zr O O La O O La O O O La O La La O O O O La O", "tags": "100000100111101010100010000011111100110000011010001111111110111101101000122212212212222111111221112121211212122211211122211221112212212111221221111111111111111111111", "positions_angstrom": [[8.139, 3.104, 13.174], [4.351, 6.326, 8.593], [2.448, 8.462, 7.744], [2.838, 4.144, 5.904], [7.627, 9.33, 5.046], [5.653, 1.527, 7.493], [5.24, 0.662, 8.762], [7.677, 0.293, 5.741], [6.146, 0.677, 6.174], [10.444, 7.545, 16.633], [8.955, 6.32, 12.254], [3.831, 6.175, 10.118], [7.109, 7.931, 14.161], [7.079, 5.138, 5.846], [8.007, 2.904, 11.57], [1.261, 4.443, 6.154], [1.802, 3.369, 10.007], [0.442, 7.311, 6.095], [4.433, 9.281, 10.497], [1.574, 8.473, 6.36], [0.241, 3.421, 5.353], [9.214, 2.897, 5.669], [6.662, 10.277, 13.182], [8.537, 1.519, 5.01], [8.112, 7.9, 5.676], [5.745, 7.101, 8.434], [7.882, 7.853, 7.297], [10.353, 6.924, 7.545], [9.732, 3.925, 9.728], [8.279, 1.751, 14.068], [0.293, 7.271, 9.116], [2.923, 2.529, 10.821], [8.545, 7.228, 11.012], [0.863, 5.916, 9.812], [7.291, 6.694, 8.286], [4.309, 4.074, 6.582], [10.098, 10.1, 15.693], [0.202, 9.72, 14.205], [3.362, 9.729, 8.092], [4.557, 2.524, 6.895], [8.149, 4.062, 5.285], [8.451, 0.153, 7.158], [8.473, 1.536, 8.027], [9.748, 7.925, 10.157], [4.013, 10.386, 9.442], [7.405, 5.312, 7.438], [1.444, 8.386, 9.008], [3.285, 7.091, 7.658], [7.002, 2.208, 8.097], [9.685, 7.836, 5.242], [7.724, 9.08, 13.13], [9.348, 2.652, 10.666], [7.796, 6.452, 9.788], [2.482, 5.044, 12.211], [2.506, 2.28, 12.443], [2.526, 0.989, 13.511], [9.614, 8.945, 16.765], [9.063, 1.443, 9.573], [9.902, 2.65, 18.389], [4.376, 4.826, 8.017], [3.861, 5.128, 11.362], [7.58, 8.432, 11.622], [5.045, 5.767, 12.288], [0.726, 4.376, 9.334], [0.984, 4.418, 7.773], [3.131, 1.099, 10.136], [3.397, 10.312, 12.924], [9.368, 2.627, 7.267], [3.226, 1.344, 14.962], [7.318, 6.586, 5.112], [1.026, 5.926, 5.516], [5.529, 4.662, 5.657], [1.953, 8.683, 20.276], [3.775, 6.402, 22.168], [6.262, 1.156, 23.927], [3.775, 9.902, 22.169], [8.586, 2.728, 19.902], [6.305, 6.403, 21.97], [1.058, 6.398, 21.991], [4.825, 8.258, 20.333], [6.262, 4.654, 23.924], [3.463, 1.149, 23.988], [7.611, 0.724, 19.744], [8.702, 8.15, 23.99], [1.017, 4.649, 23.947], [6.262, 8.159, 23.92], [9.032, 2.896, 22.175], [6.876, 3.302, 18.995], [9.01, 9.791, 19.887], [6.136, 8.137, 16.289], [7.467, 8.493, 19.851], [2.227, 5.217, 16.777], [9.025, 4.803, 16.702], [6.304, 9.91, 21.966], [2.314, 6.4, 23.57], [8.04, 8.581, 16.594], [3.528, 6.167, 18.063], [2.993, 3.153, 16.299], [10.15, 1.147, 22.47], [1.215, 1.754, 19.015], [7.555, 9.901, 23.555], [2.179, 6.956, 19.35], [1.059, 9.901, 21.989], [4.953, 4.996, 20.105], [5.436, 6.929, 17.974], [2.314, 2.898, 23.57], [9.819, 9.782, 18.125], [10.147, 4.647, 22.473], [4.6, 4.372, 17.54], [7.555, 6.4, 23.557], [2.314, 9.9, 23.571], [9.031, 9.898, 22.173], [10.467, 8.31, 20.332], [4.874, 1.178, 20.225], [6.307, 2.899, 21.967], [4.692, 3.004, 19.145], [4.288, 1.872, 17.401], [2.63, 3.084, 19.252], [7.555, 2.897, 23.556], [3.462, 8.15, 23.986], [4.893, 4.652, 22.451], [7.063, 4.515, 17.231], [6.285, 6.649, 19.823], [1.059, 2.894, 21.988], [3.778, 2.901, 22.171], [2.031, 6.901, 15.31], [5.899, 9.997, 19.719], [3.853, 6.68, 14.549], [4.892, 8.154, 22.449], [4.894, 1.152, 22.45], [1.541, 1.719, 17.086], [1.018, 8.151, 23.947], [8.701, 4.647, 23.988], [4.182, 3.568, 10.917], [10.148, 8.15, 22.472], [9.668, 4.421, 20.336], [10.106, 1.095, 20.37], [1.369, 3.234, 14.884], [1.018, 1.151, 23.947], [8.704, 1.146, 23.989], [4.328, 3.643, 14.869], [9.032, 6.399, 22.178], [3.461, 4.651, 23.985], [5.555, 9.599, 17.835], [0.968, 4.008, 13.107], [5.281, 5.201, 14.206], [0.934, 0.573, 13.712], [10.486, 2.648, 11.827], [9.732, 2.475, 15.895], [7.242, 2.773, 16.347], [3.067, 7.768, 16.921], [4.766, 8.626, 12.571], [5.061, 9.454, 15.322], [6.512, 5.924, 15.739], [9.37, 4.009, 13.812], [8.985, 6.276, 14.55], [2.074, 10.268, 19.163], [10.145, 5.81, 18.581], [3.364, 10.202, 16.81], [7.776, 5.851, 18.791], [9.354, 9.227, 13.418], [1.335, 8.591, 14.42], [0.766, 5.801, 14.238], [5.997, 1.513, 14.784], [6.737, 3.798, 13.652]]}, "structure_after_r2SCAN": {"cell_angstrom": [10.5, 10.5, 29.0], "elements": "Si Si Si O O Si O Si O O O O O Si O Si O Si O O O Si O O Si O O O O O Si Si Si O Si Si O Si O O O O Si O Si O O O O O Si Si O O O Si Si O O O Si O O Si O O O O O O O O Hf O O O Hf O O O O O O O O O O O Hf Hf O O O O Hf O Hf Hf Hf Hf Hf O O O O Hf O Hf O Hf Hf O O O O Hf O O Hf O Hf Hf Hf O O Hf Hf O Hf Hf O O O O Hf O O O O O O O O O Zr Zr O O La O O La O O O La O La La O O O O La O", "tags": "100000100111101010100010000011111100110000011010001111111110111101101000122212212212222111111221112121211212122211211122211221112212212111221221111111111111111111111", "positions_angstrom": [[7.97, 3.018, 13.069], [4.351, 6.326, 8.593], [2.448, 8.462, 7.744], [2.838, 4.144, 5.904], [7.627, 9.33, 5.046], [5.653, 1.527, 7.493], [5.241, 0.678, 8.773], [7.677, 0.293, 5.741], [6.146, 0.677, 6.174], [10.191, 7.381, 16.492], [8.945, 6.261, 12.196], [3.777, 6.151, 10.105], [6.937, 7.791, 14.05], [7.079, 5.138, 5.846], [7.898, 2.896, 11.46], [1.261, 4.443, 6.154], [1.721, 3.344, 10.006], [0.442, 7.311, 6.095], [4.446, 9.267, 10.454], [1.574, 8.473, 6.36], [0.241, 3.421, 5.353], [9.214, 2.897, 5.669], [6.522, 10.139, 13.108], [8.537, 1.519, 5.01], [8.112, 7.9, 5.676], [5.745, 7.101, 8.434], [7.882, 7.853, 7.297], [10.353, 6.924, 7.545], [9.671, 3.921, 9.694], [8.099, 1.633, 13.91], [0.286, 7.269, 9.112], [2.842, 2.479, 10.782], [8.533, 7.181, 10.966], [0.813, 5.902, 9.825], [7.291, 6.694, 8.286], [4.309, 4.074, 6.582], [9.855, 9.963, 15.588], [0.046, 9.589, 14.132], [3.362, 9.729, 8.092], [4.557, 2.524, 6.895], [8.149, 4.062, 5.285], [8.451, 0.153, 7.158], [8.473, 1.536, 8.027], [9.726, 7.928, 10.141], [4.014, 10.384, 9.422], [7.405, 5.312, 7.438], [1.453, 8.367, 9.019], [3.285, 7.091, 7.658], [7.002, 2.208, 8.097], [9.685, 7.836, 5.242], [7.586, 8.946, 13.042], [9.269, 2.64, 10.611], [7.817, 6.382, 9.756], [2.43, 4.971, 12.203], [2.387, 2.174, 12.378], [2.337, 0.837, 13.376], [9.371, 8.784, 16.638], [9.058, 1.402, 9.557], [9.648, 2.369, 18.214], [4.376, 4.826, 8.017], [3.785, 5.068, 11.315], [7.489, 8.329, 11.532], [4.969, 5.706, 12.244], [0.669, 4.372, 9.317], [0.984, 4.418, 7.773], [3.079, 1.07, 10.08], [3.162, 10.137, 12.782], [9.368, 2.627, 7.267], [3.038, 1.177, 14.825], [7.318, 6.586, 5.112], [1.026, 5.926, 5.516], [5.529, 4.662, 5.657], [1.669, 8.446, 20.109], [3.468, 6.114, 21.998], [5.955, 0.868, 23.758], [3.468, 9.614, 22.0], [8.339, 2.447, 19.722], [5.997, 6.115, 21.801], [0.75, 6.11, 21.822], [4.531, 7.995, 20.172], [5.954, 4.366, 23.755], [3.156, 0.861, 23.818], [7.331, 0.464, 19.594], [8.395, 7.862, 23.821], [0.71, 4.361, 23.778], [5.955, 7.871, 23.751], [8.724, 2.608, 22.006], [6.632, 3.05, 18.837], [8.731, 9.533, 19.732], [5.9, 7.945, 16.141], [7.187, 8.24, 19.7], [2.008, 5.048, 16.676], [8.82, 4.605, 16.603], [5.997, 9.621, 21.797], [2.007, 6.112, 23.401], [7.798, 8.425, 16.5], [3.298, 5.948, 17.974], [2.799, 2.966, 16.167], [9.842, 0.859, 22.301], [0.956, 1.487, 18.819], [7.248, 9.613, 23.386], [1.884, 6.703, 19.23], [0.752, 9.613, 21.82], [4.67, 4.744, 19.946], [5.223, 6.674, 17.83], [2.006, 2.61, 23.401], [9.609, 9.587, 18.009], [9.839, 4.359, 22.304], [4.372, 4.153, 17.396], [7.248, 6.112, 23.388], [2.006, 9.612, 23.402], [8.724, 9.61, 22.004], [10.173, 8.035, 20.165], [4.588, 0.903, 20.068], [5.999, 2.611, 21.798], [4.464, 2.75, 18.974], [4.11, 1.648, 17.238], [2.383, 2.812, 19.046], [7.247, 2.609, 23.387], [3.155, 7.862, 23.817], [4.586, 4.364, 22.282], [6.854, 4.313, 17.097], [6.039, 6.395, 19.664], [0.752, 2.606, 21.819], [3.47, 2.613, 22.002], [1.865, 6.752, 15.241], [5.621, 9.734, 19.557], [3.705, 6.548, 14.524], [4.585, 7.866, 22.28], [4.587, 0.864, 22.281], [1.335, 1.468, 16.918], [0.711, 7.863, 23.778], [8.394, 4.359, 23.819], [4.112, 3.508, 10.89], [9.84, 7.862, 22.303], [9.414, 4.136, 20.18], [9.835, 0.821, 20.217], [1.197, 3.112, 14.789], [0.711, 0.863, 23.778], [8.397, 0.858, 23.82], [4.131, 3.47, 14.756], [8.725, 6.111, 22.009], [3.154, 4.363, 23.816], [5.302, 9.347, 17.68], [0.844, 3.935, 13.026], [5.085, 5.044, 14.126], [0.734, 0.452, 13.602], [10.386, 2.593, 11.777], [9.54, 2.295, 15.718], [7.028, 2.583, 16.211], [2.852, 7.59, 16.884], [4.613, 8.471, 12.483], [4.847, 9.27, 15.159], [6.339, 5.752, 15.628], [9.209, 3.889, 13.729], [8.794, 6.138, 14.46], [1.816, 10.017, 19.001], [9.934, 5.589, 18.455], [3.123, 10.008, 16.618], [7.549, 5.6, 18.696], [9.223, 9.051, 13.338], [1.221, 8.522, 14.448], [0.61, 5.691, 14.154], [5.786, 1.361, 14.636], [6.565, 3.69, 13.557]]}, "run_times": ["melt and quench of 2 cells with the learned potential PET-MAD, 64 runs (165 atoms): 2,070 to 5,464 s each on 4 vCPUs (AMD EPYC, Intel Xeon).", "r²SCAN relaxation, 128 runs (165 atoms): 116 to 907 s each on 16 vCPUs (AMD EPYC, Intel Xeon).", "HSE06 single point, 4 runs (165 atoms): 551 to 879 s each on 16 vCPUs (AMD EPYC, Intel Xeon)."]}